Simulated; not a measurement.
{"series": "W adatoms on Cu(111), with a quarter monolayer of an adsorbate", "what_changes": "the adsorbate", "about": "These values are gathered from the members' own records, and the series may have further members that aren't given here. A pair of members is compared in the methods that have both. The methods disagree on it if two put it in opposite orders, each by more than any stated margin, and it's otherwise too close to tell if one is within that margin. Signs are counted likewise. A percentage is null where the mean size is within the margin. Agreement between methods doesn't show that they're right.", "quantities": [{"quantity": "barrier for hopping, in the easiest direction, in eV", "methods_and_checks": [{"for": ["none"], "about": "Plane-wave PAW in the DFT code. Sites and paths were searched on a learned potential that was corrected to each member's first method, and were converged in every semilocal one, while any hybrid's values are single points. A barrier for hopping is the highest saddle on the lowest route that was found from the adatom's lowest site to a copy of it, less that site's energy. On flat faces, mostly of metals, r²SCAN+rVV10's barriers have a median error of 26% against 87 measurements, which misses our mark of 20%."}, {"for": ["S"], "about": "Plane-wave PAW in the DFT code. Sites and paths were searched on a learned potential that was corrected to each member's first method, and were converged in every semilocal one, while any hybrid's values are single points. A barrier for hopping is the highest saddle on the lowest route that was found from the adatom's lowest site to a copy of it, less that site's energy. On flat faces, mostly of metals, r²SCAN+rVV10's barriers have a median error of 26% against 87 measurements, which misses our mark of 20%. No strained, capped, alloyed or partly covered metal was among them."}], "members": [{"member": "none", "r²SCAN+rVV10": 0.017, "PBEsol": 0.026, "RPBE": 0.013}, {"member": "S", "r²SCAN+rVV10": 1.804, "PBEsol": 1.826}], "agreement": {"margin": 0.02, "all methods": {"on_each_member's_sign": {"agree": 1, "disagree": 0, "too_close_to_tell": 1}, "on_each_pair's_order": {"agree": 1, "disagree": 0}}, "PBEsol against r²SCAN+rVV10": {"on_each_member's_sign": {"agree": 1, "disagree": 0, "too_close_to_tell": 1}, "on_each_pair's_order": {"agree": 1, "disagree": 0}, "mean_difference": 0.0155, "mean_absolute_difference_as_percent_of_the_mean_size": 1.7, "mean_absolute_difference_in_changes_between_members_as_percent_of_their_mean_size": 0.7}}}, {"quantity": "adsorption energy, in eV", "methods_and_checks": ["Plane-wave PAW in the DFT code. Sites and paths were searched on a learned potential that was corrected to each member's first method, and were converged in every semilocal one, while any hybrid's values are single points. An adsorption energy is from the clean slab and the free atom, and is negative where the atom binds. Against 26 measured adsorption energies of metal atoms, nearly all on metals, r²SCAN+rVV10's median error is 26% (0.53 eV; always guessing the measured median gives 15%), and it binds too strongly in 21. That misses our mark of 10%."], "members": [{"member": "none", "r²SCAN+rVV10": -3.137, "PBEsol": -3.582, "RPBE": -2.616}, {"member": "N", "note": "Its own record lists a doubt, and the adatom is only metastable on the surface. A rearranged structure has an adsorption energy of -10.76 eV in r²SCAN+rVV10.", "r²SCAN+rVV10": -10.287, "PBEsol": -10.85, "RPBE": -9.603}, {"member": "O", "note": "Its own record lists a doubt, and the adatom is only metastable on the surface. A rearranged structure has an adsorption energy of -10.49 eV in r²SCAN+rVV10.", "r²SCAN+rVV10": -10.238, "PBEsol": -10.968}, {"member": "S", "r²SCAN+rVV10": -7.09, "PBEsol": -7.884, "RPBE": -6.675}, {"member": "I", "note": "Its own record lists a doubt, and the adatom is only metastable on the surface.", "r²SCAN+rVV10": -4.814, "PBEsol": -5.25, "RPBE": -4.279}], "agreement": {"margin": 0.02, "all methods": {"on_each_member's_sign": {"agree": 5, "disagree": 0}, "on_each_pair's_order": {"agree": 9, "disagree": 1}}, "PBEsol against r²SCAN+rVV10": {"on_each_member's_sign": {"agree": 5, "disagree": 0}, "on_each_pair's_order": {"agree": 9, "disagree": 1}, "mean_difference": -0.594, "mean_absolute_difference_as_percent_of_the_mean_size": 8.3, "mean_absolute_difference_in_changes_between_members_as_percent_of_their_mean_size": 5.1}, "RPBE against r²SCAN+rVV10": {"on_each_member's_sign": {"agree": 4, "disagree": 0}, "on_each_pair's_order": {"agree": 6, "disagree": 0}, "mean_difference": 0.539, "mean_absolute_difference_as_percent_of_the_mean_size": 8.5, "mean_absolute_difference_in_changes_between_members_as_percent_of_their_mean_size": 3.5}}}]}